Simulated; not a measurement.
{"formula": "Tb3CuSnSe7", "space_group": "P6_3", "property": "band gap", "method": {"name": "HSE06, without phonons or spin–orbit coupling, but for the values that name the coupling", "program": "our DFT code", "known_error": "In our tests on 80 compounds of Cu or Ag, HSE06 missed the measured gap by 0.35 eV on average, and was usually too narrow."}, "notes": ["HSE06's band edges were sought on its k-mesh, at points where the ground state's bands lie at or near their edges, and where its own levels pointed to a narrower gap. So a place that symmetry doesn't fix is usually taken from those bands, and is only rough.", "Real 4f levels can lie within the gap, and absorb light below it.", "Coordinates of k are in the reciprocal axes of the conventional cell.", "The remaining notes are on the crystal's structure and ground state.", "Tb is calculated as trivalent, with its 4f electrons held in the core, so their moment and levels are left out. Its PAW file is pslibrary's, regenerated with an added f projector that was set by agreement with VASP.", "The ground state's values with spin–orbit coupling are our DFT code's without it, plus the changes that VASP finds in r²SCAN, since our DFT code can't add it with our PAW files that hold 4f electrons in the core."], "structure": {"cell": {"a": 10.215, "c": 6.502}, "sites": [["Tb", "6c", 0.1535, 0.3583, 0], ["Cu", "2a", 0, 0, 0.3976], ["Sn", "2b", "1/3", "2/3", 0.5716], ["Se", "2b", "1/3", "2/3", 0.1836], ["Se", "6c", 0.08, 0.559, 0.7509], ["Se", "6c", 0.1172, 0.2628, 0.4241]], "relaxed_in": "r²SCAN", "starting_structure": "a calculated one from the Materials Project"}, "values": {"band_gap_eV": 1.93, "gap_type": "direct", "valence_top_at": "near k = (0, 0, 0.36)", "conduction_bottom_at": "near k = (0, 0, 0.36)", "least_direct_gap_eV": 1.93, "band_gap_with_spin_orbit_eV": 1.86, "least_direct_gap_with_spin_orbit_eV": 1.86}, "ground_state": {"method": "r²SCAN", "program": "our DFT code", "energy_above_hull_meV_per_atom": 17, "band_gap_eV": 1.38, "band_gap_with_spin_orbit_eV": 1.31, "magnetic_order_without_4f_moments": "none"}, "notes_on_the_results": {"notes": ["The gap with spin–orbit coupling is HSE06's, less the 0.07 eV that the coupling takes from the gap in VASP's r²SCAN on this structure. That is only an estimate. The least direct gap with it is estimated in the same way. The coupling can't be added in our DFT code, since our PAW files with 4f electrons in the core are only scalar-relativistic."]}, "run_times": {"this_property": ["Our DFT code, HSE06 single point with band energies (24 atoms, 36 k-points, bands at 4 k-points): 11 min on 32 vCPUs (Intel Xeon)."]}}